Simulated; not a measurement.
{"formula": "Ca3Sn2S7", "space_group": "Ima2", "property": "Mössbauer parameters", "of": {"nucleus": "119Sn"}, "method": {"name": "r²SCAN+rVV10", "program": "dft", "known_error": "In our tests its isomer shifts missed 27 measured ones by 0.12 mm/s on average, and its splittings were typically a quarter off, and too large for tin(II)."}, "notes": ["The parameters are for atoms at rest. Velocities are for the γ ray of 23.87 keV. The splitting has the sign of eQVzz, for the excited level's tabulated quadrupole moment Q of −132 mb (Stone, IAEA, INDC(NDS)-0833, 2021). A site's number counts its element's sites in the structure's order.", "The isomer shift is against CaSnO₃ or SnO₂, from the density at the nucleus by a straight line that is fitted to the measured shifts of 27 sites. How well it ranks similar crystals hasn't been tested.", "Spin–orbit coupling is left out, which can move the gradients at and beside Sn. In our tests it moved some heavy elements' by next to nothing, and Bi's in Bi₂Se₃ by over half.", "Where the asymmetry is near 1, the signs and Vzz's axis say little.", "The remaining notes are on the crystal's structure and ground state.", "The gap in r²SCAN+rVV10 is typically 20 to 30% too narrow, by our tests."], "caution": "The crystal's structure or ground state is in some doubt; see the notes after the results.", "structure": {"cell": {"a": 27.494, "b": 6.474, "c": 14.204}, "sites": [["Ca", "4a", 0, 0, 0], ["Ca", "4b", 0.25, 0.0014, 0.2824], ["Ca", "8c", 0.107, 0.4976, 0.2363], ["Ca", "8c", 0.1718, 0.0026, 0.0144], ["Sn", "4a", 0, 0, 0.2422], ["Sn", "4b", 0.25, 0.0796, 0.6006], ["Sn", "8c", 0.1071, 0.5645, 0.9266], ["S", "4b", 0.25, 0.243, 0.4477], ["S", "4b", 0.25, 0.7149, 0.6047], ["S", "8c", 0.04, 0.7522, 0.3455], ["S", "8c", 0.046, 0.2175, 0.1458], ["S", "8c", 0.0955, 0.2052, 0.9134], ["S", "8c", 0.0965, 0.7379, 0.0727], ["S", "8c", 0.1724, 0.7434, 0.8492], ["S", "8c", 0.1831, 0.2477, 0.6776]], "relaxed_in": "r²SCAN+rVV10", "starting_structure": "a calculated one from the Materials Project"}, "values": {"sites": {"Sn1": {"isomer_shift_mm_per_s": 1.31, "quadrupole_splitting_mm_per_s": 1.24, "Vzz_1e21_V_per_m2": -13.5, "asymmetry": 0.83, "Vzz_axis": "at 36° to its shortest bond (to S)"}, "Sn2": {"isomer_shift_mm_per_s": 1.25, "quadrupole_splitting_mm_per_s": 0.41, "Vzz_1e21_V_per_m2": -4.88, "asymmetry": 0.1, "Vzz_axis": "along b (towards a neighbouring S)"}, "Sn3": {"isomer_shift_mm_per_s": 1.32, "quadrupole_splitting_mm_per_s": -1.16, "Vzz_1e21_V_per_m2": 13.4, "asymmetry": 0.5, "Vzz_axis": "towards a neighbouring S"}}, "mean_isomer_shift_mm_per_s": 1.3}, "ground_state": {"method": "r²SCAN+rVV10", "program": "dft", "energy_above_hull_meV_per_atom": 55, "magnetic_order": "none"}, "notes_on_the_results": {"notes": ["By Löwdin's projections, Sn1's valence shell holds 1.14 s and 1.99 p electrons, of which the p orbital along the axis of Vzz holds 0.69 electrons, and the two across it 0.65 each on average; Sn2's valence shell holds 1.13 s and 1.99 p electrons, of which the p orbital along the axis of Vzz holds 0.68 electrons, and the two across it 0.65 each on average; Sn3's valence shell holds 1.15 s and 1.97 p electrons, of which the p orbital along the axis of Vzz holds 0.63 electrons, and the two across it 0.67 each on average. These counts move charge from anions to cations, so they compare only between sites with like neighbours, and to about 0.03 electron. In our tests an imbalance of under 0.2 electron followed the gradient poorly. In a few test crystals an s electron was worth about +3.6 mm/s of shift, and a p electron −0.4.", "The remaining notes are on the crystal's structure and ground state.", "Learned potentials relaxed some other structures of this formula and put them higher, and DFT didn't calculate them, so one may still be lower."]}, "run_times": {"this_property": ["r²SCAN+rVV10 single point with electric field gradients (48 atoms, 40 k-points): 93 s on 16 vCPUs (Intel Xeon).", "r²SCAN+rVV10 single point (48 atoms, 40 k-points): 1.9 min on 16 vCPUs (Intel Xeon).", "Together these used 55 vCPU-minutes."]}}